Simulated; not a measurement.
{"formula": "Zr2NbRu5B2", "space_group": "P4/mbm", "property": "Mössbauer parameters", "of": {"nucleus": "99Ru"}, "method": {"name": "r²SCAN", "program": "dft", "known_error": "In our tests its isomer shifts missed 11 measured ones by 0.06 mm/s on average, of a range of 1.9."}, "notes": ["The parameters are for atoms at rest. Velocities are for the γ ray of 89.4 keV. The coupling is eQVzz, for the excited level's tabulated quadrupole moment Q of +231 mb (Stone, IAEA, INDC(NDS)-0833, 2021). A site's number counts its element's sites in the structure's order.", "The isomer shift is against Ru metal, from the density at the nucleus by a straight line that is fitted to the measured shifts of 11 sites. Four of those are complex ions, which we calculated in salts of our own choice. We haven't compared this nucleus's calculated couplings with measured ones.", "Where the asymmetry is near 1, the signs and Vzz's axis say little."], "caution": "Some of these results are doubtful; see the notes after them.", "structure": {"cell": {"a": 9.442, "c": 3.097}, "sites": [["Zr", "4g", 0.1753, 0.6753, 0], ["Nb", "2a", 0, 0, 0], ["Ru", "2c", 0, 0.5, 0.5], ["Ru", "8j", 0.0709, 0.2179, 0.5], ["B", "4g", 0.3786, 0.8786, 0]], "relaxed_in": "r²SCAN", "starting_structure": "a calculated one from the Alexandria database"}, "values": {"sites": {"Ru1": {"isomer_shift_mm_per_s": -0.13, "quadrupole_coupling_mm_per_s": -0.63, "Vzz_1e21_V_per_m2": -8.13, "asymmetry": 0.83, "Vzz_axis": "at right angles to c"}, "Ru2": {"isomer_shift_mm_per_s": -0.13, "quadrupole_coupling_mm_per_s": 0.2, "Vzz_1e21_V_per_m2": 2.63, "asymmetry": 1.0}}, "mean_isomer_shift_mm_per_s": -0.13}, "ground_state": {"method": "r²SCAN", "program": "dft", "energy_above_hull_meV_per_atom": 0, "magnetic_order": "none"}, "notes_on_the_results": {"notes": ["At Ru2, a coarser mesh of k-points changes the quadrupole coupling by 0.01 mm/s.", "At Ru2 the asymmetry is so near 1 that the quadrupole coupling and Vzz have no sign.", "By Löwdin's projections, Ru1's d orbitals hold 7.26 electrons, and dxy + dx²−y² − (dxz + dyz)/2 − dz² is +0.13, with z along the axis of Vzz; Ru2's d orbitals hold 7.30 electrons, and dxy + dx²−y² − (dxz + dyz)/2 − dz² is +0.05, with z along the axis of Vzz. These counts move charge from anions to cations, so they compare only between sites with like neighbours, and to about 0.03 electron. A positive imbalance makes Vzz more positive, but uneven p orbitals, which aren't counted, often outweigh it."]}, "run_times": {"this_property": ["r²SCAN single point with electric field gradients, 2 runs (20 atoms): 8 s (324 k-points) and 25 s (650 k-points) on 16 vCPUs.", "r²SCAN single point (20 atoms, 324 k-points): 12 s on 16 vCPUs (AMD EPYC).", "Together these used 12 vCPU-minutes."]}}